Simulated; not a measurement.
{"formula": "Au7Zn2Al", "space_group": "P3m1", "property": "orbital make-up of the electronic states", "method": {"name": "r²SCAN, with Löwdin's projections of the states", "program": "our DFT code", "known_error": "In our tests on 61 crystals, our DFT code and VASP agreed within 0.05 eV on a centre and 1 point on a share nine times in ten, but another choice of orbitals often changes a share by 10 to 60% of itself, and typically moves a centre by 0.1 eV, or by 0.3 for an early metal's d and 0.7 for a metal's p."}, "notes": ["Our DFT code projects the states on free atoms' orbitals, made orthogonal by Löwdin's method, and our own script averages over energy, so counts and shares are approximate.", "A shell's centre is the mean energy of the middle 80% of its filled states, over all its element's atoms, and its marks are the means around their 10% and 90% points. Its count includes its share of the bonds, so a formally empty shell has one too.", "In our tests against measurement (in arXiv:1505.05245 and arXiv:2007.11150), r²SCAN put the d states of Zn and Cd 1.6 to 3.2 eV too high.", "Energies are from the Fermi level, and states are counted down to −12 eV, or −17 for Zn 3d and Al 3p. A shell may have gaps between its marks, so its centre is a mean and needn't be a level. Weight in a distant band can pull a mark far out, and the centre too.", "Densities of states are of both spins, and are converged to about 5%, except beside narrow peaks and in dips. Those at the Fermi level are averaged over about 0.1 eV, so beside a steep edge they take in its tail.", "These states are calculated without spin–orbit coupling, which would split Au 5d."], "caution": "Some of these results are doubtful; see the notes after them.", "values": {"filled_shells": {"Au 5d": {"electrons_per_atom": 9.7, "centre_eV": -4.72, "lower_mark_eV": -6.7, "upper_mark_eV": -3.1}, "Zn 3d": {"electrons_per_atom": 10.0, "centre_eV": -7.65, "lower_mark_eV": -7.9, "upper_mark_eV": -6.4}, "Al 3p": {"electrons_per_atom": 2.5, "centre_eV": -4.34, "lower_mark_eV": -7.8, "upper_mark_eV": -0.6}}, "states_at_the_fermi_level_per_eV_per_atom": 0.3, "mean_states_per_eV_per_atom_in_ranges_from_the_fermi_level": {"−1.5 to 0 eV": 0.29, "−0.3 to 0 eV": 0.33, "0 to 0.3 eV": 0.28, "0 to 1.5 eV": 0.29}, "shares_at_the_fermi_level_percent": {"Au 5d": 20, "Al 3p": 15, "the rest": 64}, "states_at_the_fermi_level_per_eV_per_atom_of_its_element": {"Au 5d": 0.088, "Zn 3d": 0.007, "Al 3p": 0.44}}, "structure": {"cell": {"a": 4.339, "c": 10.915}, "sites": [["Au", "1a", 0, 0, 0], ["Au", "1a", 0, 0, 0.2677], ["Au", "1a", 0, 0, 0.5342], ["Au", "1b", "1/3", "2/3", 0.147], ["Au", "1b", "1/3", "2/3", 0.6881], ["Au", "1c", "2/3", "1/3", 0.3849], ["Au", "1c", "2/3", "1/3", 0.8491], ["Zn", "1a", 0, 0, 0.7665], ["Zn", "1b", "1/3", "2/3", 0.445], ["Al", "1c", "2/3", "1/3", 0.0886]], "relaxed_in": "r²SCAN", "starting_structure": "a calculated one from the Alexandria database"}, "ground_state": {"method": "r²SCAN", "program": "our DFT code", "energy_above_hull_meV_per_atom": 65, "magnetic_order": "none"}, "notes_on_the_results": {"notes": ["Within 1.5 eV of the Fermi level the density of states, per eV and atom and averaged over about 0.1 eV, is highest (0.34) at −0.30 eV. Within 1.5 eV of the Fermi level it is lowest (0.24) at −1.15 eV.", "The rest of the states lies in shells that aren't named, such as most elements' outer s, or in no orbital, as between the atoms. At the Fermi level it is so large that the named shells are a poor description. Most metals' empty p shells aren't projected on, so their neighbours' counts and shares take in part of that weight.", "The remaining notes are on the crystal's structure and ground state.", "Another structure of this formula, one from Alexandria in space group C2/c, lies 52 meV per atom below the crystal."]}, "run_times": {"this_property": ["Our DFT code, r²SCAN single point with density of states (10 atoms, 400 k-points, 1,944-point k-mesh for the density of states): 53 s on 16 vCPUs (Intel Xeon)."]}}